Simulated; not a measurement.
{"step": "CH3C(CH)C(CH2)CH2* → CH3C(C)C(CH2)CH2* + H*", "face": "RuAl(100)", "about": "Part of a network of reactions for the thermal atomic layer deposition of RuAl on itself. The slab was cut from the crystal at rev-vdW-DF2's lattice (a = 2.993 Å), and is 8.8 Å thick, with its lowest 57% of atoms held and Al outermost. In rev-vdW-DF2 it had the lowest surface energy of 8 endings of 5 low-index faces that aren't polar, each in its smallest cell, at chemical potentials midway between those of the film's equilibria with its two neighbouring solids. In rev-vdW-DF2's tests of this slab with Cl, CO and an adatom, a finer k-mesh than the energies' moved an energy of adsorption by up to 0.02 eV (0.9%), a wider cell (where the site was the same) by 0.02 eV (0.9%), and more held layers by 0.02 eV (1.2%), where the percentages are of those energies' mean size.", "method": "Plane-wave PAW DFT in our DFT code. rev-vdW-DF2 made the structures and vibrations, from starts that learned potentials proposed, and r²SCAN+rVV10, optB88-vdW and RPBE are single points on those structures. optB88-vdW is close kin to rev-vdW-DF2, so their agreement shows little, and RPBE has no dispersion, so it binds large fragments too weakly. A star marks what is adsorbed. Each fragment is alone in its cell on a clean face, where a film that grows is crowded and rough. Energies are electronic, with no zero-point energy unless they say so. The slab is Al48Ru36, with its lowest 48 atoms held, in a cell of 1.07 nm² by 27.5 Å, with a dipole correction. Its k-mesh is 2×2 shifted for structures and 3×3 for energies, which are extrapolated from a Gaussian smearing of 0.2 eV. Each energy had a search for lower electronic states. rev-vdW-DF2's also tested for a magnet, and the other methods have spin only where it found one. Wavenumbers are with the slab held still, so by the reduced mass the stretch of a bond to one of its atoms is too low, by up to about half where that atom is much the lighter. Reactants and products are each at their lowest found, and apart, from runs that aren't among those timed here. Atoms count as bonded within 1.22 times the sum of their covalent radii plus 0.1 Å, and hollows of different stacking aren't told apart.", "search": "The learned potential PET-MAD began 18 scans and 40 guesses with the bonds half made, and refined the lowest, which it also tried at 24 other places. Another learned potential climbed from 32 copies of the lowest tops. DFT tried 4 of the lowest paths, and a lower one may exist. Moves between sites and conformers are taken to be faster than the step. One calculator jumped between all these structures, which is the likely cause of any warning on its trajectory's energy.", "known_errors": ["Against 15 barriers of small molecules on Ru, Rh, Ir and NiAl, derived from measurements (three are those of functionals that match molecular beams, one of them RPBE), the mean absolute error was 0.41 eV (46% of the mean size) in rev-vdW-DF2, 0.50 (55%) in r²SCAN+rVV10, 0.35 (39%) in optB88-vdW and 0.16 (18%) in RPBE. On average rev-vdW-DF2 put the 7 from the gas 0.56 eV (77%) too low, the 5 splittings on the surface 0.29 eV (31%) too low and the 3 recombinations 0.28 eV (22%) too high. In rev-vdW-DF2, 29 differences between them of over 0.2 eV (0.87 on average) were 58% off, and 86% had the right sign. So rev-vdW-DF2 missed our pass mark (0.2 eV and 25%, with differences under 50% off and 85% right in sign). RPBE met it. Trends between faces are barely tested. No measured case had a halogen, a precursor or a large ligand, or was on Mo or a silicide.", "A random 162 steps were searched again on PET-MAD alone, about three times as hard and from another seed. In rev-vdW-DF2 its top was over 0.1 eV lower (about 14% of a typical barrier) in 24, and that much higher in 11. Only 10 of the lower ones were converged saddles that lead to the products, and those were at most 0.5 eV lower.", "As a test of the program alone, VASP made r²SCAN+rVV10 single points on the same structures for 1099 steps of smaller fragments without spin. Its barriers differed from our DFT code's by a mean 0.004 eV (0.6% of their mean size), and by at most 0.03."], "outcome": "The top is a saddle that was converged on DFT's forces, with a negative curvature along its mode. DFT relaxations from its two sides gave the structures before and after it. Those could stop at 0.05 eV/Å, so either may be a shelf and no true minimum.", "top_above_the_reactants_eV": {"rev-vdW-DF2": 1.49, "r²SCAN+rVV10": 1.6, "optB88-vdW": 1.58, "RPBE": 1.81, "range": "0.32 eV, 20% of their mean size (0.11 eV without RPBE)"}, "reaction_energy_eV": {"rev-vdW-DF2": 0.9, "r²SCAN+rVV10": 0.9, "optB88-vdW": 0.98, "RPBE": 1.22, "range": "0.32 eV, 32% of their mean size (0.08 eV without RPBE)", "signs": "agree"}, "rates": {"about": "By transition-state theory, at kT/h over the highest in free energy of the top and the two sides, with no tunnelling, diffusion or count of equivalent paths. Where two fragments meet, a constant is per site, and is to be multiplied by both coverages. The adsorbate's atoms vibrate harmonically on a rigid slab, with imaginary modes and those under 50 cm⁻¹ raised to that, which understates the entropy of what is loosely bound.", "°C": [200, 300, 400], "forward": {"rev-vdW-DF2_zero_point_change_to_the_top_eV": -0.19, "rev-vdW-DF2_prefactor_over_the_top_at_300_°C_per_s": "2.8e+12", "log10_rate_constant_per_s": {"rev-vdW-DF2": [-1.4, 1.1, 2.8], "r²SCAN+rVV10": [-2.6, 0.1, 2.0], "optB88-vdW": [-2.4, 0.3, 2.1], "RPBE": [-4.8, -1.8, 0.4], "range": [3.4, 2.9, 2.4], "range_without_RPBE": [1.2, 1.0, 0.8]}}, "backward": {"rev-vdW-DF2_zero_point_change_to_the_top_eV": -0.06, "rev-vdW-DF2_prefactor_over_the_top_at_300_°C_per_s": "5.4e+12", "log10_rate_constant_per_s": {"rev-vdW-DF2": [7.0, 8.1, 8.8], "r²SCAN+rVV10": [5.9, 7.1, 8.0], "optB88-vdW": [6.9, 7.9, 8.7], "RPBE": [7.0, 8.0, 8.7], "range": [1.1, 1.0, 0.8], "range_without_RPBE": [1.1, 1.0, 0.8]}}}, "in_rev-vdW-DF2": {"apart": {"CH3C(CH)C(CH2)CH2*": "C to 1 Al (×3)", "CH3C(C)C(CH2)CH2*": "C to 2 Al and 2 Ru; C to 1 Al (×2)", "H*": "H to 1 Al"}, "along_the_path": {"before": {"eV_against_the_top_on_the_structures_mesh": -0.87, "parting_C1–H2_Å": 1.11, "bonded": "C to 2 Al; C to 1 Al (×3)"}, "top": {"eV_against_the_top_on_the_structures_mesh": 0.0, "parting_C1–H2_Å": 1.82, "bonded": "C to 3 Al and 1 Ru; H to 1 Al; C to 1 Al (×3)"}, "after": {"eV_against_the_top_on_the_structures_mesh": -0.24, "parting_C1–H2_Å": 2.8, "bonded": "C to 2 Al and 1 Ru; H to 1 Al; C to 1 Al (×3)"}}, "at_the_top": {"bonds_to_the_slab_Å": {"C1–Al(s)": [1.98, 2.24, 2.51], "C1–Ru(s)": [2.27], "H2–Al(s)": [1.7], "C3–Al(s)": [2.13], "C9–Al(s)": [2.31], "C12–Al(s)": [2.12]}, "own_bonds_Å": {"C1–C3": 1.45, "C3–C4": 1.52, "C3–C8": 1.49, "C8–C9": 1.44, "C8–C12": 1.42}, "bader_charge_e": -2.89, "bader_charges_e": {"C1": -1.04, "C3": -0.35, "C4": 0.03, "C8": -0.03, "C9": -0.46, "C12": -0.5}, "work_function_eV": {"clean": 3.36, "with_it": 3.71}, "d_band_centre_of_the_bonded_atoms_when_clean_eV": -1.24, "largest_move_of_a_slab_atom_Å": 0.32, "wavenumbers_cm-1": "708i 114 120 139 154 207 245 296 320 337 450 475 522 574 624 652 673 683 738 780 891 954 975 997 1010 1106 1184 1259 1304 1343 1418 1420 1431 1435 1471 2905 2953 2959 2975 3002 3033 3045", "structure_Å": "C1 0.00 0.00 1.03; H2 -1.55 -0.60 1.78; C3 1.13 -0.15 1.93; C4 1.36 0.94 2.97; H5 2.34 0.85 3.46; H6 1.27 1.94 2.53; H7 0.59 0.85 3.76; C8 1.79 -1.45 2.21; C9 3.23 -1.56 2.33; H10 3.74 -0.64 2.65; H11 3.59 -2.44 2.88; C12 0.91 -2.57 2.17; H13 1.32 -3.54 2.46; H14 -0.09 -2.37 2.58; Ru(s) -0.14 -0.49 -1.18; Al(s) -2.22 -0.86 0.23; Al(s) 1.98 0.01 -0.02; Al(s) -0.60 1.65 0.12; Al(s) 4.23 -1.70 0.26; Al(s) 0.34 -2.57 0.13"}}, "run_times": ["a search for a fragment's poses with the learned potential PET-MAD (98 atoms): 736 s on 16 vCPUs (AMD EPYC).", "a search for a step's saddles with the learned potential PET-MAD (98 atoms): 980 s on 16 vCPUs (AMD EPYC).", "rev-vdW-DF2 search for a saddle and its ends in our DFT code, with the learned potential PET-MAD choosing the steps, 2 runs (98 atoms): 419 to 891 s each on 16 vCPUs (AMD EPYC).", "rev-vdW-DF2 relaxation of a slab in our DFT code (84 atoms): 28 s on 16 vCPUs (AMD EPYC).", "rev-vdW-DF2 single point on a slab in our DFT code, with a search for lower electronic states, 3 runs (84 to 98 atoms): 16 to 356 s each on 16 vCPUs (AMD EPYC).", "r²SCAN+rVV10 single point on a slab in our DFT code, with a search for lower electronic states, 2 runs (84 to 98 atoms): 105 to 186 s each on 16 vCPUs (AMD EPYC).", "optB88-vdW single point on a slab in our DFT code, with a search for lower electronic states, 2 runs (84 to 98 atoms): 30 to 56 s each on 16 vCPUs (AMD EPYC).", "RPBE single point on a slab in our DFT code, with a search for lower electronic states, 2 runs (84 to 98 atoms): 25 to 52 s each on 16 vCPUs (AMD EPYC).", "searches for saddles and their ends with a learned potential, and not DFT (98 atoms): 24 s on one shared H100.", "rev-vdW-DF2 force constants of an adsorbate by finite differences in our DFT code, 3 runs (98 atoms): 499 to 550 s each on 16 vCPUs (AMD EPYC)."]}